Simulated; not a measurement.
{"formula": "BaSrZnSe3", "space_group": "Pnma", "property": "band gap", "method": {"name": "HSE06, without phonons or spin–orbit coupling, but for the values that name the coupling", "program": "dft", "known_error": "In our tests on 150 semiconductors to which it gave 1 to 4 eV, HSE06 missed the measured gap by 0.3 eV on average, and was up to about 1 eV too narrow in ionic ones."}, "notes": ["The change that spin–orbit coupling makes to the gap is from HSE06 made self-consistent with it.", "In our tests on 16 gaps under 4 eV, HSE06 with the coupling was 0.2 eV narrower than measured on average, and it can be 1 eV narrower in an ionic crystal."], "values": {"band_gap_eV": 2.71, "gap_type": "direct", "valence_top_at": "Γ", "conduction_bottom_at": "Γ", "least_direct_gap_eV": 2.71, "band_gap_with_spin_orbit_eV": 2.58, "least_direct_gap_with_spin_orbit_eV": 2.58}, "structure": {"cell": {"a": 9.254, "b": 4.341, "c": 16.772}, "sites": [["Ba", "4c", 0.0755, 0.25, 0.2057], ["Sr", "4c", 0.2717, 0.25, 0.9566], ["Zn", "4c", 0.1379, 0.25, 0.6337], ["Se", "4c", 0.1886, 0.25, 0.7776], ["Se", "4c", 0.364, 0.25, 0.5594], ["Se", "4c", 0.4962, 0.25, 0.1006]], "relaxed_in": "r²SCAN+rVV10", "starting_structure": "a calculated one from the Open Quantum Materials Database"}, "ground_state": {"method": "r²SCAN+rVV10", "program": "dft", "energy_above_hull_meV_per_atom": 27, "band_gap_eV": 2.24, "magnetic_order": "none"}, "run_times": {"this_property": ["HSE06 single point with band energies (24 atoms, 18 k-points, bands at 3 k-points): 44 s on 32 vCPUs (Intel Xeon).", "HSE06 single point with band energies (24 atoms, 8 k-points, bands at 2 k-points): 43 s on 16 vCPUs (AMD EPYC).", "r²SCAN+SOC single point with band energies (24 atoms, 12 k-points, with a search for the band edges over many further k-points): 32 s on 16 vCPUs (AMD EPYC).", "HSE06+SOC single point (24 atoms, 8 k-points): 1.8 min on 32 vCPUs (AMD EPYC).", "r²SCAN single point (24 atoms, 16 k-points): 25 s on 4 vCPUs (AMD EPYC).", "r²SCAN single point (24 atoms, 72 k-points): 16 s on 16 vCPUs (AMD EPYC).", "r²SCAN single point with band energies (24 atoms, 16 k-points, bands at 45 k-points): 24 s on 16 vCPUs (AMD EPYC).", "r²SCAN single point with band energies (24 atoms, 16 k-points, bands at 4 k-points): 29 s on 4 vCPUs (AMD EPYC).", "Together these used 1.9 vCPU-hours."]}}